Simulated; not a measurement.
{"formula": "LiSmGe", "space_group": "P-62m", "property": "band gap", "method": {"name": "HSE06, without phonons or spin–orbit coupling", "program": "our DFT code", "known_error": "In our tests HSE06 closed several narrow gaps, of up to 0.3 eV, and an optical one of 0.75 eV. A zero can also be false where the real crystal has a lower symmetry."}, "notes": ["The remaining notes are on the crystal's structure and ground state.", "Sm is calculated as trivalent, with its 4f electrons held in the core, so their moment and levels are left out. Its PAW file is pslibrary's, regenerated with an added f projector that was set by agreement with VASP."], "caution": "The crystal's structure or ground state is in some doubt; see the notes after the results.", "structure": {"cell": {"a": 7.214, "c": 4.303}, "sites": [["Li", "3f", 0.2325, 0, 0], ["Sm", "3g", 0.5806, 0, 0.5], ["Ge", "1b", 0, 0, 0.5], ["Ge", "2c", "1/3", "2/3", 0]], "relaxed_in": "r²SCAN", "starting_structure": "a calculated one from the Materials Project"}, "values": {"band_gap_eV": 0.0}, "ground_state": {"method": "r²SCAN", "program": "our DFT code", "energy_above_hull_meV_per_atom": 0, "band_gap_eV": 0.0, "magnetic_order_without_4f_moments": "none"}, "notes_on_the_results": {"notes": ["The valence and conduction bands overlap, by at least 0.03 eV.", "The remaining notes are on the crystal's structure and ground state.", "The ground state's bands, in r²SCAN, touch or overlap only slightly, and that functional can close a real gap."]}, "run_times": {"this_property": ["Our DFT code, HSE06 single point with band energies (9 atoms, 112 k-points, bands at 8 k-points): 2.7 min on 16 vCPUs (AMD EPYC)."]}}